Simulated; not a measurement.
{"formula": "MgMoN2", "space_group": "P6_3/mmc", "property": "point defect", "of": {"defect": "N on Mo's site"}, "method": {"name": "HSE06 supercell at one k-point, with the atoms held where r²SCAN left them after a search in PBEsol, and corrected for its size", "program": "VASP 6.6.1, with our DFT code for the band gap and the permittivities, and pydefect 0.10.1 for the correction", "known_error": "This sort of defect wasn't checked systematically, but donors' levels deeper than 0.1 eV were 0.3 eV from measured ones on average, and anion vacancies' 0.5 eV."}, "notes": ["Charges from +1 to −3 were calculated, in a supercell of 96 atoms whose images lie 10.1 Å apart. There, at one mean-value k-point, away from Γ, VASP relaxed 16 defect structures with PBEsol, and then, with r²SCAN, the best at each charge that the defect held. A relaxation stops, often at its first step in the second functional, once it is predicted to gain under 4 meV more in the first or 8 meV in the second, and that gain is counted. One that runs out of steps may have up to 50 meV left. The size correction (after Kumagai and Oba) uses a static permittivity of 11.0 to 17.3 by axis.", "Only the nearest neighbours are listed, so longer bonds may be left out."], "caution": "Some of these results are doubtful; see the notes after them.", "structure": {"cell": {"a": 2.909, "c": 10.527}, "sites": [["Mg", "2a", 0, 0, 0], ["Mo", "2c", "1/3", "2/3", 0.25], ["N", "4f", "1/3", "2/3", 0.6275]], "relaxed_in": "r²SCAN", "starting_structure": "a measured one from the Crystallography Open Database"}, "values": {"host_band_gap_eV": 1.24, "stable_charges": [0, -1, -2], "transition_levels": [{"charges": "0/-1", "above_valence_band_eV": 0.06, "below_conduction_band_eV": 1.18}, {"charges": "-1/-2", "above_valence_band_eV": 0.9, "below_conduction_band_eV": 0.34}]}, "ground_state": {"method": "r²SCAN", "program": "our DFT code", "energy_above_hull_meV_per_atom": 0, "magnetic_order": "none"}, "notes_on_the_results": {"notes": ["VASP then ran HSE06 on four of the defect's structures and on the perfect cell, with the atoms held. Those are the states that were stable in r²SCAN or might become so, and the hybrid hasn't tested any other charge. The valence-band top is the perfect cell's highest level, moved by r²SCAN's step from its k-point to the true top, and the gap of 1.2 eV is HSE06's by our DFT code.", "As the Fermi level rises through the gap, the defect's charge goes from 0 to −1, then −2. (0/−1) lies 0.06 eV above the valence-band top and 1.18 eV below the conduction-band bottom. (−1/−2) lies 0.90 eV above the valence-band top and 0.34 eV below the conduction-band bottom. No positive state was found to be stable in the gap.", "Counting from the valence-band top, the study from r²SCAN's energies, in the same gap, has (0/−1) at 0.06 eV; (−1/−2) at 0.95 eV.", "At a charge of 0, with one unpaired electron and 78% of the atoms' spin on three Mo, it has 2 N at 1.49 Å, where Mo had 6 N at 2.12 Å, and lies 1.0 Å off the site. At a charge of −1, it has 2 N at 1.49 Å, where Mo had 6 N at 2.12 Å, and lies 1.0 Å off the site. At a charge of −2, with one unpaired electron and 64% of the atoms' spin on three Mo, it has 2 N at 1.50 Å, where Mo had 6 N at 2.12 Å, and lies 1.0 Å off the site.", "At a charge of −3, HSE06 leaves a force of 1.9 eV/Å, net of any in the perfect cell, on an atom of a localised state that misses being stable by 0.33 eV, so that state might gain up to some tenths of an eV by relaxing.", "The remaining notes are on the crystal's structure and ground state.", "At its size, the gap in r²SCAN is typically 20 to 40% too narrow, by our tests, and can be under half the real one."]}, "run_times": {"this_property": ["Our DFT code, r²SCAN single point (8 atoms, 192 k-points): 4 s on 4 vCPUs (AMD EPYC).", "Our DFT code, HSE06 single point with band energies (8 atoms, 243 k-points, bands at 1 k-point): 13 s on 16 vCPUs (AMD EPYC).", "Our DFT code, HSE06 single point (8 atoms, 243 k-points): 11 s on 16 vCPUs (AMD EPYC).", "Our DFT code, r²SCAN single point with band energies (8 atoms, 300 k-points, bands at 4 k-points): 5 s on 4 vCPUs (AMD EPYC).", "Our DFT code, r²SCAN DFPT Γ-point phonons, permittivity and Born charges with their ground state (8 atoms, 243 k-points, 243-point k-mesh for the density and further k-points of its own for the field's response): 12 s on 16 vCPUs (AMD EPYC).", "pydefect, finite-size charge corrections, 25 runs: 2 to 3 s each on 4 vCPUs, summing to 56 s.", "Its runs, timed or not, include those on the perfect crystal, and the semilocal search for the defect's structures."]}}